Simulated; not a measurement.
{"formula": "Ba3Lu4O9", "space_group": "R3", "property": "surface energy and band edges", "of": {"face": "(0 1 -1 5)", "terminations": ["half a plane of O, with LuO2 at 0.45 Å and Ba at 0.87 Å beneath it as cut", "half a plane of O, with Lu at 0.26 Å and O at 0.43 Å beneath it as cut"]}, "method": {"name": "r²SCAN on a slab", "program": "dft"}, "notes": ["The cut leaves half of one plane on each side, and a face that ends in a whole plane can have very different values.", "The slab's two sides differ, so its energy and stress are their means, and any pair of numbers is in the order of the terminations.", "The slab is bare and stoichiometric. A learned potential (PET-OMat) chose its cut and starting positions, from which r²SCAN relaxed it, with its middle held.", "The remaining notes are on the crystal's structure and ground state.", "The gap in r²SCAN is typically 20 to 30% too narrow, by our tests."], "caution": "Some of these results are doubtful; see the notes after them.", "values": {"mean_surface_energy_J_per_m2": null, "ionisation_energy_eV": null, "electron_affinity_eV": null}, "structure": {"cell": {"a": 5.999, "c": 24.866}, "sites": [["Ba", "3a", 0, 0, 0], ["Ba", "3a", 0, 0, 0.1617], ["Ba", "3a", 0, 0, 0.5829], ["Lu", "3a", 0, 0, 0.2987], ["Lu", "3a", 0, 0, 0.4234], ["Lu", "3a", 0, 0, 0.7373], ["Lu", "3a", 0, 0, 0.8623], ["O", "9b", 0.0009, 0.5413, 0.5808], ["O", "9b", 0.0137, 0.4429, 0.0247], ["O", "9b", 0.1133, 0.7645, 0.4684]], "relaxed_in": "r²SCAN", "starting_structure": "a calculated one from the Materials Project", "slab": {"atoms": 160, "thickness_A": 18.0, "surface_cell": {"a": 12.0, "b": 12.36, "gamma": 76.0}}}, "ground_state": {"method": "r²SCAN", "program": "dft", "energy_above_hull_meV_per_atom": 0, "magnetic_order": "none"}, "notes_on_the_results": {"notes": ["More than 3.5 Å below the face, neighbouring atoms move 0.5 Å against each other as the slab relaxes, so it may no longer be a piece of this crystal. So its figures are unreliable, and none is given as a value.", "The cut breaks 9.7 Ba–O (2.69 to 3.27 Å) and 9.0 Lu–O (2.16 to 2.36 Å) bonds per nm², besides 4.2 Ba–O (3.39 to 3.43 Å) contacts, for the two new faces together."], "on_the_method": {"known_error": "None applies, since it gives no value."}}, "run_times": {"this_property": ["The learned potential PET-OMat, screening and relaxations of candidate slabs, 5 runs (at most 128 atoms): from 80 s (1 face) to 10 min (14 faces) on 16 vCPUs (AMD EPYC), summing to 20 min.", "r²SCAN single point, 26 runs: from 28 s (32 atoms, 28 k-points) to 42 min (80 atoms, 50 k-points, cell with vacuum) on 16 vCPUs, summing to 2.1 h.", "r²SCAN single point, 6 runs: from 15 s (16 atoms, 48 k-points) to 76 s (32 atoms, 6 k-points, cell with vacuum) on 4 vCPUs (AMD EPYC), summing to 2.9 min.", "r²SCAN single point (160 atoms, 25 k-points, cell with vacuum): 38 min on 32 vCPUs (AMD EPYC).", "r²SCAN relaxation in a fixed cell, 8 runs (cell with vacuum): from 2.2 min (32 atoms, 6 k-points, 6 steps) to 2.4 h (160 atoms, 4 k-points, 9 steps) on 16 vCPUs, summing to 3.8 h.", "r²SCAN single point with band energies, 4 runs (cell with vacuum): from 3.6 min (48 atoms, 12 k-points, bands at 29 k-points) to 43 min (160 atoms, 4 k-points, bands at 14 k-points) on 16 vCPUs (AMD EPYC), summing to 71 min.", "r²SCAN single point with band energies, 2 runs (16 atoms, bands at 1 k-point): 6 s (25 k-points) and 21 s (32 k-points) on 4 vCPUs (AMD EPYC).", "HSE06 single point with band energies (16 atoms, 25 k-points, bands at 2 k-points): 92 s on 16 vCPUs (Intel Xeon).", "HSE06 single point, 3 runs (6 k-points, cell with vacuum): from 12 min (32 atoms) to 39 min (48 atoms) on 16 vCPUs (AMD EPYC), summing to 71 min.", "Together these used 159 vCPU-hours.", "These runs were for 9 cuts of its faces together."]}}